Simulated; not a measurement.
{"formula": "Mg3ZnSe4", "space_group": "P-43m", "property": "point defect", "of": {"defect": "Se on Zn's site"}, "method": {"name": "HSE06 supercell at one k-point, with the atoms held where r²SCAN+rVV10 left them after a search in PBEsol, and corrected for its size", "program": "VASP 6.6.1, with our DFT code for the band gap and the permittivities, and pydefect 0.10.1 for the correction", "known_error": "This sort of defect wasn't checked systematically, but donors' levels deeper than 0.1 eV were 0.3 eV from measured ones on average, and anion vacancies' 0.5 eV."}, "notes": ["Charges from +4 to −4 were calculated, in a supercell of 48 atoms whose images lie 10.1 Å apart. There, at one mean-value k-point, away from Γ, VASP relaxed 33 defect structures with PBEsol, and then, with r²SCAN+rVV10, the best at each charge that the defect held. A relaxation stops, often at its first step in the second functional, once it is predicted to gain under 4 meV more in the first or 8 meV in the second, and that gain is counted. One that runs out of steps may have up to 50 meV left. The size correction (after Kumagai and Oba) uses a static permittivity of 7.3.", "VASP then ran HSE06 on six of the defect's structures and on the perfect cell, with the atoms held. Those are the states that were stable in r²SCAN or might become so, and the hybrid hasn't tested any other charge. The valence-band top is the perfect cell's highest level, moved by r²SCAN's step from its k-point to the true top, and the gap of 3.2 eV is HSE06's by our DFT code.", "Only the nearest neighbours are listed, so longer bonds may be left out.", "The remaining notes are on the crystal's structure and ground state.", "The gap in r²SCAN+rVV10 is typically 20 to 30% too narrow, by our tests."], "caution": "Some of these results are doubtful; see the notes after them.", "structure": {"cell": {"a": 5.857}, "sites": [["Mg", "3c", 0, 0.5, 0.5], ["Zn", "1a", 0, 0, 0], ["Se", "4e", 0.2434, 0.2434, 0.2434]], "relaxed_in": "r²SCAN+rVV10", "starting_structure": "a calculated one from the Alexandria database"}, "values": {"host_band_gap_eV": 3.25, "stable_charges": [2, 1, 0, -1, -2], "transition_levels": [{"charges": "+2/+1", "above_valence_band_eV": 0.41, "below_conduction_band_eV": 2.84}, {"charges": "+1/0", "above_valence_band_eV": 0.82, "below_conduction_band_eV": 2.43}, {"charges": "0/-1", "above_valence_band_eV": 2.3, "below_conduction_band_eV": 0.95}, {"charges": "-1/-2", "above_valence_band_eV": 2.3, "below_conduction_band_eV": 0.95}]}, "ground_state": {"method": "r²SCAN+rVV10", "program": "our DFT code", "energy_above_hull_meV_per_atom": 31, "magnetic_order": "none"}, "notes_on_the_results": {"notes": ["As the Fermi level rises through the gap, the defect's charge goes from +2 to +1, then 0, then −1, then −2. (+2/+1) lies 0.41 eV above the valence-band top and 2.84 eV below the conduction-band bottom. (+1/0) lies 0.82 eV above the valence-band top and 2.43 eV below the conduction-band bottom. (0/−1) lies 2.30 eV above the valence-band top and 0.95 eV below the conduction-band bottom. (−1/−2) lies 2.30 eV above the valence-band top and 0.95 eV below the conduction-band bottom.", "Counting from the valence-band top, the study from r²SCAN+rVV10's energies, in the same gap, has (+2/+1) at 0.39 eV; (+1/0) at 0.87 eV; (0/−1) at 2.21 eV; (−1/−2) at 2.30 eV.", "At a charge of +2, it has 4 Se at 2.58 Å, where Zn had 4 Se at 2.47 Å. At a charge of +1, with one unpaired electron and 85% of the atoms' spin on two Se, it has 4 Se at 2.56 to 3.05 Å, where Zn had 4 Se at 2.47 Å, and lies 0.5 Å off the site. At a charge of 0, it has 3 Se at 2.58 to 2.60 Å, where Zn had 4 Se at 2.47 Å (of which 1 Se is now 3.45 Å away), and lies 0.9 Å off the site. At a charge of −1, with one unpaired electron and 62% of the atoms' spin on one Se, it has 2 Se at 2.50 to 2.74 Å and 1 Mg at 2.90 Å, where Zn had 4 Se at 2.47 Å (of which 2 Se are now 3.09 to 3.57 Å away), and lies 1.2 Å off the site, and one Se atom has moved 0.8 Å away from the defect's site. At a charge of −2, it has 2 Se at 2.48 to 2.93 Å and 2 Mg at 2.64 to 2.67 Å, where Zn had 4 Se at 2.47 Å (of which 2 Se are now 3.70 Å away), and lies 1.7 Å off the site, and one Se atom has moved 1.3 Å away from the defect's site.", "At a charge of −4 at least one starting structure didn't settle, or rearranged the whole cell, and is left out.", "The charge −1 is stable by only 0.01 eV, which is within this method's error, so it may not be stable at all. HSE06 often makes so wide a gap too narrow, by a few tenths of an eV or, in the widest, by over 2 eV, so levels may lie further from one edge or both than is given, and one just inside the true gap may be missed."]}, "run_times": {"this_property": ["Our DFT code, r²SCAN single point, 2 runs (8 atoms): 7 s (54 k-points) and 27 s (256 k-points) on 4 vCPUs.", "Our DFT code, r²SCAN single point with band energies, 3 runs (8 atoms): from 4 s (54 k-points, bands at 2 k-points) to 9 s (54 k-points, bands at 19 k-points) on 4 vCPUs, summing to 21 s.", "Our DFT code, HSE06 single point (8 atoms, 54 k-points): 9 s on 16 vCPUs (AMD EPYC).", "Our DFT code, r²SCAN DFPT Γ-point phonons, permittivity and Born charges with their ground state (8 atoms, 5×5×5 k-mesh, further k-points of its own for the field's response): 71 s on 4 vCPUs (Intel Xeon 6975P-C).", "pydefect, finite-size charge corrections, 39 runs: 2 to 4 s each on 4 vCPUs (AMD EPYC), summing to 1.8 min.", "Its runs, timed or not, include those on the perfect crystal, and the semilocal search for the defect's structures."]}}